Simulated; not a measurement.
{"formula": "Mg8RuAg2", "space_group": "Immm", "property": "orbital make-up of the electronic states", "method": {"name": "r²SCAN, with Löwdin's projections of the states", "program": "our DFT code", "known_error": "In our tests on 61 crystals, our DFT code and VASP agreed within 0.05 eV on a centre and 1 point on a share nine times in ten, but another choice of orbitals often changes a share by 10 to 60% of itself, and typically moves a centre by 0.1 eV, or by 0.3 for an early metal's d and 0.7 for a metal's p."}, "notes": ["Our DFT code projects the states on free atoms' orbitals, made orthogonal by Löwdin's method, and our own script averages over energy, so counts and shares are approximate.", "A shell's centre is the mean energy of the middle 80% of its filled states, over all its element's atoms, and its marks are the means around their 10% and 90% points. Its count includes its share of the bonds, so a formally empty shell has one too.", "Energies are from the Fermi level, and states are counted down to −12 eV. A shell may have gaps between its marks, so its centre is a mean and needn't be a level. Weight in a distant band can pull a mark far out, and the centre too.", "Densities of states are of both spins, and are converged to about 5%, except beside narrow peaks and in dips. Those at the Fermi level are averaged over about 0.1 eV, so beside a steep edge they take in its tail."], "caution": "Some of these results are doubtful; see the notes after them.", "values": {"filled_shells": {"Ru 4d": {"electrons_per_atom": 8.2, "centre_eV": -1.47, "lower_mark_eV": -2.6, "upper_mark_eV": -0.5}, "Ag 4d": {"electrons_per_atom": 9.9, "centre_eV": -5.47, "lower_mark_eV": -5.7, "upper_mark_eV": -5.1}}, "states_at_the_fermi_level_per_eV_per_atom": 0.34, "mean_states_per_eV_per_atom_in_ranges_from_the_fermi_level": {"−1.5 to 0 eV": 0.58, "−0.3 to 0 eV": 0.43, "0 to 0.3 eV": 0.32, "0 to 1.5 eV": 0.31}, "shares_at_the_fermi_level_percent": {"Ru 4d": 24, "Ag 4d": 1, "the rest": 75}, "states_at_the_fermi_level_per_eV_per_atom_of_its_element": {"Ru 4d": 0.88, "Ag 4d": 0.022}}, "structure": {"cell": {"a": 4.544, "b": 7.567, "c": 12.255}, "sites": [["Mg", "4g", 0, 0.3041, 0], ["Mg", "4i", 0, 0, 0.136], ["Mg", "8l", 0, 0.2216, 0.3512], ["Ru", "2b", 0, 0.5, 0.5], ["Ag", "4j", 0.5, 0, 0.298]], "relaxed_in": "r²SCAN", "starting_structure": "a calculated one from the Alexandria database"}, "ground_state": {"method": "r²SCAN", "program": "our DFT code", "energy_above_hull_meV_per_atom": 50, "magnetic_order": "none"}, "notes_on_the_results": {"notes": ["Within 1.5 eV of the Fermi level the density of states, per eV and atom and averaged over about 0.1 eV, is highest (1.00) at −1.40 eV. It stays above half of that from −1.68 to −0.58 eV, which reaches beyond those 1.5 eV. Within 1.5 eV of the Fermi level it is lowest (0.21) at the upper end of that range.", "The rest of the states lies in shells that aren't named, such as most elements' outer s, or in no orbital, as between the atoms. At the Fermi level it is so large that the named shells are a poor description. Most metals' empty p shells aren't projected on, so their neighbours' counts and shares take in part of that weight."]}, "run_times": {"this_property": ["Our DFT code, r²SCAN single point with density of states (11 atoms, 8×8×8 k-mesh, 16×16×16 k-mesh for the density of states): 51 s on 16 vCPUs (AMD EPYC)."]}}